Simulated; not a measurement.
{"formula": "La2Ag2O2TeSe", "space_group": "P4mm", "property": "point defect", "of": {"defect": "F on O's site"}, "method": {"name": "HSE06 supercell at one k-point, with the atoms held where r²SCAN left them after a search in PBEsol, and corrected for its size", "program": "VASP 6.6.1, with our DFT code for the band gap and the permittivities, and pydefect 0.10.1 for the correction"}, "notes": ["Charges from +1 to −1 were calculated, in a supercell of 64 atoms whose images lie 11.8 Å apart. There, at one mean-value k-point, away from Γ, VASP relaxed eleven defect structures with PBEsol, and then, with r²SCAN, the best at each charge that the defect held. A relaxation stops, often at its first step in the second functional, once it is predicted to gain under 4 meV more in the first or 8 meV in the second, and that gain is counted. One that runs out of steps may have up to 50 meV left. The size correction (after Kumagai and Oba) uses a static permittivity of 17 to 23 by axis.", "Only the nearest neighbours are listed, so longer bonds may be left out.", "A shallow level's depth isn't the hybrid's own, since the model takes its mass and permittivity from the study in r²SCAN.", "The remaining notes are on the crystal's structure and ground state.", "r²SCAN puts Cu's and Ag's filled d levels too high, so such a compound's gap is typically 0.6 to 1.1 eV too narrow, and can close.", "With spin–orbit coupling a gap in r²SCAN is usually too narrow, so it needn't be nearer the real one than the gap without."], "caution": "Some of these results are doubtful; see the notes after them.", "structure": {"cell": {"a": 4.183, "c": 9.701}, "sites": [["Ag", "2c", 0.5, 0, 0], ["La", "1a", 0, 0, 0.3555], ["La", "1b", 0.5, 0.5, 0.5995], ["O", "2c", 0.5, 0, 0.4788], ["Te", "1a", 0, 0, 0.7943], ["Se", "1b", 0.5, 0.5, 0.1888]], "relaxed_in": "r²SCAN", "starting_structure": "a calculated one from the Open Quantum Materials Database"}, "values": {"host_band_gap_eV": 2.05, "stable_charges": [1, 0], "transition_levels": [{"charges": "+1/0", "above_valence_band_eV": 2.04, "below_conduction_band_eV": 0.01, "kind": "shallow donor"}]}, "ground_state": {"method": "r²SCAN", "program": "our DFT code", "energy_above_hull_meV_per_atom": 3, "magnetic_order": "none"}, "notes_on_the_results": {"notes": ["VASP then ran HSE06 on three of the defect's structures and on the perfect cell, with the atoms held. Those are the states that were stable in r²SCAN or might become so, and the hybrid hasn't tested any other charge. The valence-band top is the perfect cell's highest level, moved by r²SCAN's step from its k-point to the true top, and the gap of 2.0 eV is HSE06's by our DFT code. These values leave out spin–orbit coupling, which narrows the ground state's gap by 0.19 eV.", "As the Fermi level rises through the gap, the defect's charge goes from +1 to 0. (+1/0) is shallow: no deeper state of its electron was found, and a hydrogen-like model with a calculated band mass of 0.32 free-electron masses binds it by roughly 0.01 eV. No negative state was found to be stable in the gap (though the crossing (+1/−1) lies only 0.12 eV inside the conduction band).", "Counting from the valence-band top, the study from r²SCAN's energies, in the same gap, has (+1/0) shallow, about 0.01 eV from the conduction-band bottom by a hydrogen-like model.", "At a charge of +1, it has 4 La at 2.53 Å and 4 O at 2.91 Å, where O had 4 La at 2.40 Å and 4 O at 2.96 Å.", "In HSE06 some of the charge is in a band at a charge of 0, so that state is left out.", "These further numbers aren't settled. A state at a charge of 0 isn't counted, since some of the charge is in a band. If it is counted, then by HSE06's own states, at +1, 0 and −1, (+1/0) lies 0.27 eV inside the conduction band. The energy of so spread an electron depends on the cell. At its one k-point, the perfect crystal's lowest empty level lies 0.49 eV above the conduction-band bottom, and the electron gains up to 0.10 eV by exchange with itself."], "on_the_method": {"known_error": "Twenty donors' levels were 0.13 eV from measured ones on average, but the eight deeper than 0.1 eV were 0.3 off and the worst 1.2."}}, "run_times": {"this_property": ["Our DFT code, r²SCAN single point (8 atoms, 64 k-points): 11 s on 4 vCPUs (AMD EPYC).", "Our DFT code, HSE06 single point with band energies (8 atoms, 64 k-points, bands at 1 k-point): 46 s on 16 vCPUs (AMD EPYC).", "Our DFT code, r²SCAN single point with band energies (8 atoms, 147 k-points, bands at 4 k-points): 12 s on 4 vCPUs (AMD EPYC).", "Our DFT code, r²SCAN DFPT Γ-point phonons, permittivity and Born charges with their ground state (8 atoms, 100 k-points, further k-points of its own for the field's response): 39 s on 16 vCPUs (AMD EPYC).", "pydefect, finite-size charge corrections, 16 runs: 2 s each on 4 vCPUs, summing to 32 s.", "Its runs, timed or not, include those on the perfect crystal, and the semilocal search for the defect's structures."]}}